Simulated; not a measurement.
{"series": "Wet etching of Si(GeH₃)F₂–H, with 3 further water molecules", "what_changes": "the etchant", "about": "These values are gathered from the members' own records, and the series may have further members that aren't given here. A pair of members is compared in the methods that have both. The methods disagree on it if two put it in opposite orders, each by more than any stated margin, and it's otherwise too close to tell if one is within that margin. Signs are counted likewise. A percentage is null where the mean size is within the margin. Agreement between methods doesn't show that they're right.", "quantities": [{"quantity": "the free-energy barrier at 25 °C, in kJ/mol, as the largest rise from the separate reactants, their complex or an intermediate", "methods_and_checks": ["Each cluster is a free molecule, whose name gives the bond that breaks after a dash, or as atoms 1 and 2 of its SMILES, and one step's rate isn't a film's etch rate. The functionals' values are def2-TZVPD single points by PySCF 2.15.1, in SMD water unless another continuum is named, on B3LYP-D4's structures, which a learned potential proposed, and with B3LYP-D4's vibrations. Any CCSD(T) is Psi4 1.11's DLPNO, with MP2's correction to the basis limit and ωB97M-V's solvation. The separate reactants are the cluster alone, and the etchant with its waters, each at 1 mol/L but for water, which is pure. Every method's barrier is along the path whose top is the lowest found by ωB97M-V, though it may start from a minimum beside that path, and every method's highest free energy is on that same path, which needn't be the lowest by the other methods. These calculations missed their check against measurements. ωB97M-V's barriers are 13 kJ/mol (17%) off on average for molecules in water, and order 49 of 53 clearly different pairs rightly, but its differences are about as far off as the measured ones are large. Against films' etch rates it's 27 kJ/mol (30%) off for Si, Ge and their compounds, and 44 (54%) too low for metals' oxides. It orders only 24 of 35 clear pairs of films rightly, and wrongly makes nitride faster than silica in dilute HF, and Ge slower than Si in H₂O₂.", {"for": ["OH⁻"], "about": "Water's own path also runs in such a bath, so a barrier above water's doesn't mean that this etchant slows the step."}, {"for": ["H₂O₂, as an oxidant", "HO₂⁻, as an oxidant", "peracetic acid, as an oxidant"], "about": "In our oxidations by peroxides, ωB97M-V is on average 14 kJ/mol (about 12% of the barrier) above CCSD(T) at 100 highest saddles whose O–O is over 1.7 Å, by up to 49, but on average level with it at 292 shorter ones. So a barrier with a long O–O is probably too high, and its choice between two mechanisms with unlike O–O lengths is unreliable."}, {"for": ["H₂O₂, as an oxidant", "HO₂⁻, as an oxidant", "peracetic acid, as an oxidant"], "about": "The products' complex is the lowest oxidised form that was found, which may lie further steps beyond the last saddle."}], "members": [{"member": "water", "note": "Associative.", "ωB97M-V": 66.6, "PBE0-D3(BJ)": 56.5, "r²SCAN-D4": 41.2, "LC-ωPBE-D3(BJ)": 66.9, "CCSD(T)": 76.7, "ωB97M-V in C-PCM": 73.0}, {"member": "OH⁻", "note": "Associative. Its record lists a doubt.", "ωB97M-V": 75.5, "PBE0-D3(BJ)": 67.0, "r²SCAN-D4": 62.1, "LC-ωPBE-D3(BJ)": 79.6, "CCSD(T)": 80.3, "ωB97M-V in C-PCM": 71.8}, {"member": "HF", "note": "Associative.", "ωB97M-V": 56.1, "PBE0-D3(BJ)": 50.3, "r²SCAN-D4": 34.3, "LC-ωPBE-D3(BJ)": 60.6, "CCSD(T)": 62.4, "ωB97M-V in C-PCM": 60.6}, {"member": "F⁻", "note": "Associative.", "ωB97M-V": 81.1, "PBE0-D3(BJ)": 74.5, "r²SCAN-D4": 66.6, "LC-ωPBE-D3(BJ)": 82.0, "CCSD(T)": 91.5, "ωB97M-V in C-PCM": 80.0}, {"member": "HF₂⁻", "note": "Associative.", "ωB97M-V": 35.9, "PBE0-D3(BJ)": 37.1, "r²SCAN-D4": 27.4, "LC-ωPBE-D3(BJ)": 47.1, "ωB97M-V in C-PCM": 32.4}, {"member": "H₂O₂, as an oxidant", "note": "Oxidation in several steps.", "ωB97M-V": 95.7, "PBE0-D3(BJ)": 70.9, "r²SCAN-D4": 31.8, "LC-ωPBE-D3(BJ)": 112.5, "ωB97M-V in C-PCM": 102.9}, {"member": "HO₂⁻, as an oxidant", "note": "Oxidation in several steps.", "ωB97M-V": 79.2, "PBE0-D3(BJ)": 55.9, "LC-ωPBE-D3(BJ)": 98.4, "ωB97M-V in C-PCM": 85.9}, {"member": "peracetic acid, as an oxidant", "note": "Oxidation in several steps.", "ωB97M-V": 75.5, "PBE0-D3(BJ)": 57.3, "r²SCAN-D4": 25.2, "LC-ωPBE-D3(BJ)": 89.5, "ωB97M-V in C-PCM": 90.1}]}, {"quantity": "the path's highest free energy above the separate reactants at 25 °C, in kJ/mol", "methods_and_checks": ["Each cluster is a free molecule, whose name gives the bond that breaks after a dash, or as atoms 1 and 2 of its SMILES, and one step's rate isn't a film's etch rate. The functionals' values are def2-TZVPD single points by PySCF 2.15.1, in SMD water unless another continuum is named, on B3LYP-D4's structures, which a learned potential proposed, and with B3LYP-D4's vibrations. Any CCSD(T) is Psi4 1.11's DLPNO, with MP2's correction to the basis limit and ωB97M-V's solvation. The separate reactants are the cluster alone, and the etchant with its waters, each at 1 mol/L but for water, which is pure. Every method's barrier is along the path whose top is the lowest found by ωB97M-V, though it may start from a minimum beside that path, and every method's highest free energy is on that same path, which needn't be the lowest by the other methods. These calculations missed their check against measurements. ωB97M-V's barriers are 13 kJ/mol (17%) off on average for molecules in water, and order 49 of 53 clearly different pairs rightly, but its differences are about as far off as the measured ones are large. Against films' etch rates it's 27 kJ/mol (30%) off for Si, Ge and their compounds, and 44 (54%) too low for metals' oxides. It orders only 24 of 35 clear pairs of films rightly, and wrongly makes nitride faster than silica in dilute HF, and Ge slower than Si in H₂O₂.", {"for": ["OH⁻"], "about": "Water's own path also runs in such a bath, so a barrier above water's doesn't mean that this etchant slows the step."}, {"for": ["H₂O₂, as an oxidant", "HO₂⁻, as an oxidant", "peracetic acid, as an oxidant"], "about": "In our oxidations by peroxides, ωB97M-V is on average 14 kJ/mol (about 12% of the barrier) above CCSD(T) at 100 highest saddles whose O–O is over 1.7 Å, by up to 49, but on average level with it at 292 shorter ones. So a barrier with a long O–O is probably too high, and its choice between two mechanisms with unlike O–O lengths is unreliable."}, {"for": ["H₂O₂, as an oxidant", "HO₂⁻, as an oxidant", "peracetic acid, as an oxidant"], "about": "The products' complex is the lowest oxidised form that was found, which may lie further steps beyond the last saddle."}], "members": [{"member": "water", "ωB97M-V": 66.6, "PBE0-D3(BJ)": 56.5, "r²SCAN-D4": 41.2, "LC-ωPBE-D3(BJ)": 66.9, "CCSD(T)": 76.7, "ωB97M-V in C-PCM": 73.0}, {"member": "OH⁻", "ωB97M-V": 37.4, "PBE0-D3(BJ)": 41.8, "r²SCAN-D4": 36.1, "LC-ωPBE-D3(BJ)": 41.8, "CCSD(T)": 45.1, "ωB97M-V in C-PCM": 41.6}, {"member": "HF", "ωB97M-V": 56.1, "PBE0-D3(BJ)": 50.3, "r²SCAN-D4": 34.3, "LC-ωPBE-D3(BJ)": 60.6, "CCSD(T)": 62.4, "ωB97M-V in C-PCM": 60.6}, {"member": "F⁻", "ωB97M-V": 68.3, "PBE0-D3(BJ)": 67.4, "r²SCAN-D4": 54.3, "LC-ωPBE-D3(BJ)": 76.2, "CCSD(T)": 83.7, "ωB97M-V in C-PCM": 61.0}, {"member": "HF₂⁻", "ωB97M-V": 35.9, "PBE0-D3(BJ)": 37.1, "r²SCAN-D4": 27.4, "LC-ωPBE-D3(BJ)": 47.1, "ωB97M-V in C-PCM": 32.4}, {"member": "H₂O₂, as an oxidant", "ωB97M-V": 95.7, "PBE0-D3(BJ)": 70.9, "r²SCAN-D4": 31.8, "LC-ωPBE-D3(BJ)": 112.5, "ωB97M-V in C-PCM": 102.9}, {"member": "HO₂⁻, as an oxidant", "ωB97M-V": 39.3, "LC-ωPBE-D3(BJ)": 63.0, "ωB97M-V in C-PCM": 40.3}, {"member": "peracetic acid, as an oxidant", "ωB97M-V": 75.5, "PBE0-D3(BJ)": 57.3, "r²SCAN-D4": 25.2, "LC-ωPBE-D3(BJ)": 89.5, "ωB97M-V in C-PCM": 90.1}]}, {"quantity": "the free energy of the whole reaction with the neutral reagent, between separate molecules with no explicit water at 25 °C, in kJ/mol", "methods_and_checks": ["Each cluster is a free molecule, whose name gives the bond that breaks after a dash, or as atoms 1 and 2 of its SMILES, and one step's rate isn't a film's etch rate. The functionals' values are def2-TZVPD single points by PySCF 2.15.1, in SMD water unless another continuum is named, on B3LYP-D4's structures, which a learned potential proposed, and with B3LYP-D4's vibrations. Any CCSD(T) is Psi4 1.11's DLPNO, with MP2's correction to the basis limit and ωB97M-V's solvation. The separate reactants are the cluster alone, and the etchant with its waters, each at 1 mol/L but for water, which is pure.", "Against eight measured equilibria, ωB97M-V's net reactions are 28 kJ/mol (109%) too favourable for the four in which HF replaces a borate's OH, and 6 (47%) off on average for the rest.", {"for": ["HF"], "about": "Against the NBS tables (Wagman et al., J. Phys. Chem. Ref. Data 11, Suppl. 2, 1982), ωB97M-V in SMD hydrates a lone HF 14 kJ/mol (43%) too weakly, and a water 4 kJ/mol (16%) too strongly, which by itself makes the side with HF too high."}], "members": [{"member": "water", "ωB97M-V": -95.1, "PBE0-D3(BJ)": -87.2, "r²SCAN-D4": -100.0, "LC-ωPBE-D3(BJ)": -90.8, "CCSD(T)": -93.3, "ωB97M-V in C-PCM": -102.7}, {"member": "HF", "ωB97M-V": -121.8, "PBE0-D3(BJ)": -112.4, "r²SCAN-D4": -128.9, "LC-ωPBE-D3(BJ)": -115.3, "CCSD(T)": -121.1, "ωB97M-V in C-PCM": -124.8}, {"member": "H₂O₂, as an oxidant", "ωB97M-V": -452.6, "PBE0-D3(BJ)": -445.5, "r²SCAN-D4": -449.2, "LC-ωPBE-D3(BJ)": -452.8, "CCSD(T)": -463.6, "ωB97M-V in C-PCM": -450.2}, {"member": "peracetic acid, as an oxidant", "ωB97M-V": -455.9, "PBE0-D3(BJ)": -446.5, "r²SCAN-D4": -443.1, "LC-ωPBE-D3(BJ)": -457.2, "CCSD(T)": -464.3, "ωB97M-V in C-PCM": -451.6}], "agreement": {"margin": 4.0, "all methods": {"on_each_member's_sign": {"agree": 4, "disagree": 0}, "on_each_pair's_order": {"agree": 5, "disagree": 1}}, "PBE0-D3(BJ) against ωB97M-V": {"on_each_member's_sign": {"agree": 4, "disagree": 0}, "on_each_pair's_order": {"agree": 5, "disagree": 0, "too_close_to_tell": 1}, "mean_difference": 8.45, "mean_absolute_difference_as_percent_of_the_mean_size": 3.0, "mean_absolute_difference_in_changes_between_members_as_percent_of_their_mean_size": 0.6}, "r²SCAN-D4 against ωB97M-V": {"on_each_member's_sign": {"agree": 4, "disagree": 0}, "on_each_pair's_order": {"agree": 5, "disagree": 0, "too_close_to_tell": 1}, "mean_difference": 1.05, "mean_absolute_difference_as_percent_of_the_mean_size": 2.5, "mean_absolute_difference_in_changes_between_members_as_percent_of_their_mean_size": 4.8}, "LC-ωPBE-D3(BJ) against ωB97M-V": {"on_each_member's_sign": {"agree": 4, "disagree": 0}, "on_each_pair's_order": {"agree": 5, "disagree": 0, "too_close_to_tell": 1}, "mean_difference": 2.32, "mean_absolute_difference_as_percent_of_the_mean_size": 1.1, "mean_absolute_difference_in_changes_between_members_as_percent_of_their_mean_size": 2.0}, "CCSD(T) against ωB97M-V": {"on_each_member's_sign": {"agree": 4, "disagree": 0}, "on_each_pair's_order": {"agree": 5, "disagree": 0, "too_close_to_tell": 1}, "mean_difference": -4.23, "mean_absolute_difference_as_percent_of_the_mean_size": 1.9, "mean_absolute_difference_in_changes_between_members_as_percent_of_their_mean_size": 3.4}, "ωB97M-V in C-PCM against ωB97M-V": {"on_each_member's_sign": {"agree": 4, "disagree": 0}, "on_each_pair's_order": {"agree": 5, "disagree": 0, "too_close_to_tell": 1}, "mean_difference": -0.975, "mean_absolute_difference_as_percent_of_the_mean_size": 1.5, "mean_absolute_difference_in_changes_between_members_as_percent_of_their_mean_size": 2.9}}}]}